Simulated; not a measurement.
{"formula": "Ca4MgZnIn2", "space_group": "R-3m", "property": "plasma frequency and Fermi velocity", "method": {"name": "r²SCAN", "program": "The DFT code and BoltzTraP2 26.3.1", "known_error": "In our tests on 28 metals, its plasma frequencies missed the measured ones by 13% in the median and were mostly too high, most of all in the magnets Fe and FeSn, at 1.7 and 2.6 times the measured."}, "notes": ["BoltzTraP2 interpolated the bands from 290 irreducible k-points. The sums over the Fermi surface are at 300 K, without spin–orbit coupling. The plasma frequency is Drude's, unscreened. All electrons are taken to have one mean free path λ, which isn't calculated. Correlations that make electrons heavier are left out."], "values": {"plasma_frequency_eV": 4.17, "rms_fermi_velocity_1e5_m_per_s": 6.65, "resistivity_times_mean_free_path_1e-16_ohm_m2": 19.4, "lowest_plasma_frequency_eV": 4.16, "highest_plasma_frequency_eV": 4.18, "resistivity_times_mean_free_path_along_best_axis_1e-16_ohm_m2": 19.0, "resistivity_times_mean_free_path_along_worst_axis_1e-16_ohm_m2": 19.6}, "structure": {"cell": {"a": 5.394, "c": 26.389}, "sites": [["Ca", "6c", 0, 0, 0.1295], ["Ca", "6c", 0, 0, 0.3804], ["Mg", "3a", 0, 0, 0], ["Zn", "3b", 0, 0, 0.5], ["In", "6c", 0, 0, 0.2552]], "relaxed_in": "r²SCAN", "starting_structure": "a calculated one from the Alexandria database"}, "ground_state": {"method": "r²SCAN", "program": "dft", "energy_above_hull_meV_per_atom": 5, "magnetic_order": "none"}, "notes_on_the_results": {"notes": ["The plasma frequency is 4.16 eV in the ab plane and 4.18 along c, with a root mean square of 4.17. On their own k-mesh, these sums have 0.42 states per eV and atom at the Fermi level.", "The resistivity times λ is 19.6 × 10⁻¹⁶ Ω m² in the ab plane and 19.0 along c, with a harmonic mean of 19.4."]}, "run_times": {"this_property": ["r²SCAN single point with band energies (8 atoms, 242 k-points, bands at 48 k-points): 15 s on 4 vCPUs (AMD EPYC).", "r²SCAN single point with band energies, 4 runs (8 atoms, 242 k-points): from 9 s (bands at 98 k-points) to 21 s (bands at 290 k-points) on 16 vCPUs (AMD EPYC), summing to 63 s.", "BoltzTraP2, band interpolation and Boltzmann transport, 3 runs (8 atoms): from 4 s (3 bands, 48 irreducible k-points) to 5 s (4 bands, 290 irreducible k-points) on 4 vCPUs (AMD EPYC), summing to 14 s.", "Together these used 19 vCPU-minutes."]}}